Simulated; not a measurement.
{"formula": "Ba2AsF7", "space_group": "C2/c", "property": "effective masses", "method": {"name": "r²SCAN without spin–orbit coupling or phonons, as the bare bands' conductivity masses, averaged over each edge's carriers at 300 K", "program": "The DFT code and BoltzTraP2 26.3.1"}, "notes": ["A carrier's mass is the harmonic mean over directions.", "The distance to the next band is the least at one k-point, among the states within 0.1 eV of the edge.", "Coordinates of k are in the reciprocal axes of the conventional cell.", "The remaining notes are on the crystal's structure and ground state.", "The gap of a halide in r²SCAN is typically 25 to 35% too narrow, by our tests."], "caution": "Some of these results are doubtful; see the notes after them.", "values": {"electron_mass_mₑ": 3.2, "electron_masses_by_direction_mₑ": {"along b": 1.8, "at 5° from c": 3.4, "at 5° from the normal to the bc plane": 12}, "electron_density_of_states_mass_mₑ": 6.1, "effective_density_of_conduction_states_at_300_K_per_cm3": 3.8e+20, "conduction_bottom_at": "zone-boundary point k = (0.5, 0.5, 0)", "distance_to_the_next_conduction_band_eV": 0.1, "hole_mass_mₑ": 11, "hole_masses_by_direction_mₑ": {"at 13° from the normal to the ab plane": 8.9, "at 13° from a": 10, "along b": 17}, "hole_density_of_states_mass_mₑ": 11, "effective_density_of_valence_states_at_300_K_per_cm3": 9.1e+20, "valence_top_at": "Γ", "distance_to_the_next_valence_band_eV": 0.0}, "structure": {"cell": {"a": 13.875, "b": 7.133, "c": 8.829, "beta": 129.64}, "sites": [["Ba", "8f", 0.1944, 0.0449, 0.1006], ["As", "4e", 0, 0.3895, 0.25], ["F", "4e", 0, 0.1363, 0.25], ["F", "8f", 0.0886, 0.344, 0.1452], ["F", "8f", 0.1661, 0.3507, 0.5078], ["F", "8f", 0.1542, 0.1754, 0.7921]], "relaxed_in": "r²SCAN", "starting_structure": "a calculated one from the Alexandria database"}, "ground_state": {"method": "r²SCAN", "program": "dft", "energy_above_hull_meV_per_atom": 50, "magnetic_order": "none"}, "notes_on_the_results": {"on_the_method": {"known_error": "We have no test on bands as narrow as its electrons' and holes', whose masses depend strongly on the functional, and whose real carriers often hop as small polarons."}}, "run_times": {"this_property": ["r²SCAN single point with band energies, 6 runs (20 atoms, 36 k-points): from 9 s (bands at 46 k-points) to 36 s (bands at 268 k-points) on 16 vCPUs (AMD EPYC), summing to 2.3 min.", "BoltzTraP2, band interpolation and Boltzmann transport (20 atoms, 5 bands, 598 irreducible k-points): 26 s on 4 vCPUs (AMD EPYC).", "Together these used 39 vCPU-minutes."]}}